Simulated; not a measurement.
{"formula": "SrYCoO4", "space_group": "C2", "property": "electric field gradients and quadrupole couplings", "method": {"name": "r²SCAN+U (U = 2.3 eV on Co)", "program": "dft", "known_error": "In our tests on 74 crystals, none a known magnet or with a U, 83 quadrupole couplings lay typically 10% from the measured ones, but small ones can be far off, and in four salts with nearly degenerate d orbitals Fe's Mössbauer splittings were mostly 1.6 to 3 times too large."}, "notes": ["The gradients are for atoms at rest. Vzz is the tensor's principal value of largest size. A coupling is the size of eQVzz/h, for the isotope's tabulated quadrupole moment Q (Stone, IAEA, INDC(NDS)-0833, 2021). A site's number counts its element's sites in the structure's order.", "The remaining notes are on the crystal's structure and ground state.", "In a compound of low-spin Fe, Co or Ni without moments, the gap in r²SCAN+U can be too wide as well as too narrow."], "values": {"sites": {"Sr": {"Vzz_1e21_V_per_m2": -4.53, "asymmetry": 0.24, "isotope": "87Sr", "quadrupole_coupling_size_MHz": 33.4, "highest_NQR_line_MHz": 5.54}, "Y": {"Vzz_1e21_V_per_m2": -6.88, "asymmetry": 0.29}, "Co": {"Vzz_1e21_V_per_m2": 1.03, "asymmetry": 0.17, "Vzz_axis": "towards a neighbouring O", "isotope": "59Co", "quadrupole_coupling_size_MHz": 10.4, "highest_NQR_line_MHz": 2.23}, "O1": {"Vzz_1e21_V_per_m2": 11.1, "asymmetry": 0.14, "isotope": "17O", "quadrupole_coupling_size_MHz": 6.89, "highest_NQR_line_MHz": 2.06}, "O2": {"Vzz_1e21_V_per_m2": 10.7, "asymmetry": 0.09, "isotope": "17O", "quadrupole_coupling_size_MHz": 6.65, "highest_NQR_line_MHz": 1.99}, "O3": {"Vzz_1e21_V_per_m2": 9.91, "asymmetry": 0.03, "isotope": "17O", "quadrupole_coupling_size_MHz": 6.13, "highest_NQR_line_MHz": 1.84}, "O4": {"Vzz_1e21_V_per_m2": 9.52, "asymmetry": 0.12, "isotope": "17O", "quadrupole_coupling_size_MHz": 5.89, "highest_NQR_line_MHz": 1.76}, "O5": {"Vzz_1e21_V_per_m2": 5.0, "asymmetry": 0.21, "isotope": "17O", "quadrupole_coupling_size_MHz": 3.1, "highest_NQR_line_MHz": 0.921}, "O6": {"Vzz_1e21_V_per_m2": 6.24, "asymmetry": 0.03, "isotope": "17O", "quadrupole_coupling_size_MHz": 3.86, "highest_NQR_line_MHz": 1.16}}}, "structure": {"cell": {"a": 5.274, "b": 11.897, "c": 5.315, "beta": 90.09}, "sites": [["Sr", "4c", 0.2495, 0, 0.2528], ["Y", "4c", 0.2423, 0.2199, 0.7665], ["Co", "4c", 0.2496, 0.8597, 0.7489], ["O", "2a", 0, 0.3571, 0], ["O", "2a", 0, 0.8502, 0], ["O", "2b", 0, 0.3387, 0.5], ["O", "2b", 0, 0.8329, 0.5], ["O", "4c", 0.2372, 0.1981, 0.2159], ["O", "4c", 0.2472, 0.0302, 0.7357]], "relaxed_in": "r²SCAN+U (U = 2.3 eV on Co)", "starting_structure": "a calculated one from the Materials Project"}, "ground_state": {"method": "r²SCAN+U", "program": "dft", "energy_above_hull_meV_per_atom": 52, "magnetic_order": "none"}, "notes_on_the_results": {"notes": ["By Löwdin's projections, Co's d orbitals hold 7.27 electrons, and dxy + dx²−y² − (dxz + dyz)/2 − dz² is −0.03, with z along the axis of Vzz. These counts move charge from anions to cations, so they compare only between sites with like neighbours, and to about 0.03 electron. A positive imbalance makes Vzz more positive, but uneven p orbitals, which aren't counted, often outweigh it.", "The remaining notes are on the crystal's structure and ground state.", "The crystal's relaxation began in space group P1 with 28 atoms in the primitive cell, and ended within 0.03 Å of the higher symmetry of space group C2."]}, "run_times": {"this_property": ["r²SCAN+U single point with electric field gradients (28 atoms, 120 k-points): 59 s on 16 vCPUs (Intel Xeon).", "r²SCAN+U single point (28 atoms, 120 k-points): 35 s on 16 vCPUs (AMD EPYC).", "Together these used 25 vCPU-minutes."]}}